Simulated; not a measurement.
{"formula": "GaAl2Sb3", "space_group": "Cc", "property": "point defect", "of": {"defect": "interstitial Al"}, "method": {"name": "HSE06 supercell at one k-point, with the atoms held where r²SCAN+rVV10 left them after a search in PBEsol, and corrected for its size", "program": "VASP 6.6.1, with our DFT code for the band gap and the permittivities, and pydefect 0.10.1 for the correction", "known_error": "This sort of defect wasn't checked systematically, but donors' levels deeper than 0.1 eV were 0.3 eV from measured ones on average, and anion vacancies' 0.5 eV."}, "notes": ["Charges from +3 to +1 were calculated, in a supercell of 48 atoms whose images lie 11.5 Å apart. There, at one mean-value k-point, away from Γ, VASP relaxed eight defect structures with PBEsol, and then, with r²SCAN+rVV10, the best at each charge that the defect held. A relaxation stops, often at its first step in the second functional, once it is predicted to gain under 4 meV more in the first or 8 meV in the second, and that gain is counted. One that runs out of steps may have up to 50 meV left. The size correction (after Kumagai and Oba) uses a static permittivity of 12.7 to 12.8 by axis.", "Only its likeliest places were calculated, so a lower one may have been missed. Only the nearest neighbours are listed, so longer bonds may be left out.", "A shallow level's depth isn't the hybrid's own, since the model takes its mass and permittivity from the study in r²SCAN.", "The remaining notes are on the crystal's structure and ground state.", "The gap in r²SCAN+rVV10 is typically 20 to 30% too narrow, by our tests.", "With spin–orbit coupling a gap in r²SCAN+rVV10 is usually too narrow, so it needn't be nearer the real one than the gap without."], "caution": "Some of these results are doubtful; see the notes after them.", "values": {"host_band_gap_eV": 1.58, "stable_charges": [1, 0], "further_charges_may_be_stable": true, "transition_levels": [{"charges": "+1/0", "above_valence_band_eV": 1.57, "below_conduction_band_eV": 0.02, "kind": "shallow donor"}]}, "structure": {"cell": {"a": 7.518, "b": 13.024, "c": 7.519, "beta": 109.38}, "sites": [["Ga", "4a", 0, 0.0828, 0], ["Al", "4a", -0.0003, 0.2496, 0.5], ["Al", "4a", 0.0005, 0.4165, 1.0003], ["Sb", "4a", 0.1244, 0.0826, 0.3736], ["Sb", "4a", 0.1244, 0.2489, 0.8752], ["Sb", "4a", 0.1266, 0.4166, 0.3756]], "relaxed_in": "r²SCAN+rVV10", "starting_structure": "a calculated one from the Alexandria database"}, "ground_state": {"method": "r²SCAN+rVV10", "program": "our DFT code", "energy_above_hull_meV_per_atom": 3, "magnetic_order": "none"}, "notes_on_the_results": {"notes": ["VASP then ran HSE06 on two of the defect's structures and on the perfect cell, with the atoms held. Those are the states that were stable in r²SCAN or might become so, and the hybrid hasn't tested any other charge. The valence-band top is the perfect cell's highest level, moved by r²SCAN's step from its k-point to the true top, and the gap of 1.6 eV is HSE06's by our DFT code. These values leave out spin–orbit coupling, which narrows the ground state's gap by 0.21 eV.", "As the Fermi level rises through the gap, the defect's charge goes from +1 to 0. (+1/0) is shallow: no supercell had that charge, and a hydrogen-like model with a calculated band mass of 0.2 free-electron masses binds it by roughly 0.017 eV. No negative state was found to be stable in the gap.", "Counting from the valence-band top, the study from r²SCAN+rVV10's energies, in the same gap, has (+1/0) shallow, about 0.017 eV from the conduction-band bottom by a hydrogen-like model.", "At a charge of +1, it has 3 Al at 2.79 Å, 1 Ga at 2.80 Å and 6 Sb at 3.01 to 3.16 Å.", "No run was made at a charge of 0, so a deeper state there isn't ruled out. No run was made at a negative charge, since the search stops where PBEsol shows no level of the defect's own for more electrons, so such a state isn't ruled out."]}, "run_times": {"this_property": ["Our DFT code, r²SCAN single point, 2 runs (12 atoms): 10 s (3×3×3 k-mesh) and 43 s (5×5×5 k-mesh) on 4 vCPUs.", "Our DFT code, r²SCAN single point with band energies (12 atoms, 3×3×3 k-mesh, bands at 76 k-points): 12 s on 16 vCPUs (Intel Xeon).", "Our DFT code, r²SCAN single point with band energies, 4 runs (12 atoms): from 11 s (3×3×3 k-mesh, bands at 9 k-points) to 20 s (4×4×4 k-mesh, bands at 4 k-points) on 4 vCPUs (AMD EPYC), summing to 67 s.", "Our DFT code, HSE06 single point with band energies (12 atoms, 36 k-points, bands at 2 k-points): 2.2 min on 16 vCPUs (AMD EPYC).", "Our DFT code, r²SCAN DFPT Γ-point phonons, permittivity and Born charges with their ground state (12 atoms, 4×4×4 k-mesh, 6×6×6 k-mesh for the density and further k-points of its own for the field's response): 4.3 min on 16 vCPUs (AMD EPYC).", "pydefect, finite-size charge corrections, 13 runs: 2 s each on 4 vCPUs (Intel Xeon), summing to 26 s.", "Its runs, timed or not, include those on the perfect crystal, and the semilocal search for the defect's structures."]}}